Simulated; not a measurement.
{"formula": "RbTcH2Br8", "space_group": "C2/m", "property": "relaxed structure and formation energy", "method": {"name": "r²SCAN+rVV10", "program": "dft"}, "notes": ["DFT took every step of the relaxation. No distortion of lower symmetry was looked for, except any that an order of spins or orbitals brings, so the crystal may be unstable against one.", "The hull is built from a list of measured and predicted phases of these elements, in the same method. Most of those were relaxed by a learned potential and then loosely by DFT, which in a few left the potential's cell as it was.", "In our tests the cohesive energies of 22 transition metals missed by 0.4 eV per atom on average, and a compound carries its elements' errors in proportion.", "The density takes Tc's mass number as 98.", "The states at the Fermi level are averaged over about 0.1 eV.", "A label such as Br1 counts that element's sites, in the structure's order.", "The formation energy is relative to bcc Rb, hcp Tc, H₂ molecules and solid Br₂.", "Our list of phases has no other structure of this formula, so none was compared.", "Technetium has no stable isotope, so this crystal is radioactive.", "Without a U, r²SCAN+rVV10 can turn an insulating oxide or halide with moments into a metal.", "r²SCAN+rVV10 can give a metal moments that are too large, or that the real one lacks, and can choose the wrong order."], "caution": "Some of these results are doubtful; see the notes after them.", "values": {"formation_energy_eV_per_atom": -0.636, "energy_above_hull_meV_per_atom": 62, "cohesive_energy_eV_per_atom": 2.64, "band_gap_eV": 0.0, "states_at_fermi_level_per_eV_per_atom": 0.3, "unenhanced_sommerfeld_coefficient_mJ_per_K2_per_mol_of_atoms": 0.7, "density_g_per_cm3": 4.04, "volume_Å3_per_atom": 28.28, "magnetic_order": "ferromagnetic", "kind_of_order_is_decided_in_this_method": false, "net_moment_μB_per_formula_unit": 2.02, "dimensions_of_bonding": 3, "is_polar": false, "nearest_neighbours_Å": {"H–Br": 1.46, "Tc–Br": 2.48, "Rb–Br": 3.41}, "neighbours": {"Rb": "10 Br (4 at 3.41, 2 at 3.66 and 4 at 3.96 Å)", "Tc": "6 Br (4 at 2.48 and 2 at 2.50 Å) [TcBr₆ octahedron]", "H": "1 Br at 1.46 Å, facing 1 Br at 2.33 Å (Br–H···Br 180°)", "Br1": "1 H at 2.33 Å (bonded to another atom) and 1 Tc at 2.50 Å", "Br2": "1 H at 1.46 Å and 3 Rb (1 at 3.66 and 2 at 3.96 Å)", "Br3": "1 Tc at 2.48 Å and 1 Rb at 3.41 Å"}, "lowest_mixture_of_other_formulas": [{"formula": "Rb2TcBr6", "space_group": "Fm-3m", "share_of_atoms": 0.375, "formation_energy_eV_per_atom": -1.314, "structure_is_by_analogy": true}, {"formula": "HBr", "space_group": "Cmc2_1", "share_of_atoms": 0.333, "formation_energy_eV_per_atom": -0.264, "structure_is_from": "the Materials Project"}, {"formula": "TcBr4", "space_group": "Pbca", "share_of_atoms": 0.208, "formation_energy_eV_per_atom": -0.566, "structure_is_from": "the Materials Project"}, {"formula": "Br2", "share_of_atoms": 0.083}], "energy_above_that_mixture_meV_per_atom": 62, "lower_form_from_a_second_start": {"space_group": "P-1", "cell": {"a": 6.328, "b": 6.588, "c": 9.294, "alpha": 82.07, "beta": 72.7, "gamma": 62.19}, "sites": [["Rb", "1a", 0, 0, 0], ["Tc", "1f", 0.5, 0, 0.5], ["H", "2i", 0.3962, 0.3211, 0.1457], ["Br", "2i", 0.1484, 0.2994, 0.6787], ["Br", "2i", 0.2051, 0.9934, 0.375], ["Br", "2i", 0.334, 0.3267, 0.0031], ["Br", "2i", 0.4533, 0.686, 0.6743]]}}, "structure": {"cell": {"a": 10.813, "b": 6.966, "c": 9.245, "beta": 102.9}, "sites": [["Rb", "2a", 0, 0, 0], ["Tc", "2c", 0, 0, 0.5], ["H", "4i", 0.2876, 0, 0.7725], ["Br", "4i", 0.2339, 0, 0.514], ["Br", "4i", 0.3213, 0, 0.9342], ["Br", "8j", 0.0299, 0.2535, 0.6937]], "relaxed_in": "r²SCAN+rVV10", "before_relaxation": {"source": "a calculated one from the Alexandria database", "space_group": "P-1", "cell": {"a": 6.642, "b": 7.335, "c": 9.666, "alpha": 101.31, "beta": 90.92, "gamma": 112.63}, "sites": [["Rb", "1a", 0, 0, 0], ["Tc", "1b", 0, 0, 0.5], ["H", "2i", 0.2819, 0.5347, 0.8368], ["Br", "2i", 0.2038, 0.2569, 0.3607], ["Br", "2i", 0.2486, 0.2278, 0.7231], ["Br", "2i", 0.2602, 0.8346, 0.4515], ["Br", "2i", 0.3483, 0.7166, 0.9533]]}}, "notes_on_the_results": {"notes": ["A second start reached a lower form with another magnetic state, so the kind of order isn't decided.", "The crystal's relaxation began in space group P-1 with 12 atoms in the primitive cell, and ended within 0.03 Å of the higher symmetry of space group C2/m.", "The crystal's strongest bonds, judged by their lengths, formed layers before its relaxation, and now form a three-dimensional network. A bond that joins them, Rb–Br, has shortened from 4.98 to 3.96 Å.", "Started from a learned potential's guess instead, DFT relaxes the crystal into another form, with space group P-1 and 27.27 Å³ per atom, which is 6 meV per atom lower, and which the energy above the hull doesn't count. That form is antiferromagnetic, with moments of up to 1.99 μB within atomic spheres.", "Neighbours in that form: Rb has 12 Br at 3.48 to 4.05 Å [RbBr₁₂ cuboctahedron]. Tc has 6 Br (4 at 2.49 and 2 at 2.52 Å) [TcBr₆ octahedron]. H has 1 Br at 1.48 Å, and faces 1 Br at 2.14 Å (Br–H···Br 170°). Br1 has 1 Tc at 2.49 Å and 1 Rb at 3.48 Å. Br2 has 1 Tc at 2.49 Å, 1 Br at 2.90 Å (Tc–Br–Br 104°) and 1 Rb at 4.05 Å. Br3 has 1 H at 1.48 Å and 3 Rb (1 at 3.66, 1 at 3.73 and 1 at 3.92 Å). Br4 has 1 H at 2.14 Å on another atom, 1 Tc at 2.52 Å and 1 Rb at 3.56 Å.", "The other values and the later notes are of the crystal, and not of that form.", "The magnetic order is undecided, since the lowest states are too close to rank with confidence.", "Its Fermi level lies about 0.6 eV below a gap of about 0.7 eV, with 1 hole between them for every 12 atoms."], "on_the_method": {"known_error": "On compounds with a large volume per atom in our tests, it missed measured formation enthalpies by 0.06 eV per atom and volumes by 1.7% on average. Its competing phases and elements may have used any of our builds. Put on one zero, their energies agreed within 0.13 meV per atom in nine of ten, but about one magnetic run in fifty ended in another state."}}, "run_times": {"relaxation_and_ground_state": ["The learned potential PET-MAD, first guess at the structure, which DFT may not use (12 atoms): 20 s on 4 vCPUs (Intel Xeon).", "r²SCAN+rVV10 single point, 33 runs: from 5 s (12 atoms, 24 k-points, spin-polarised) to 57 s (48 atoms, 24 k-points, spin-polarised, light settings) on 16 vCPUs, summing to 9.5 min.", "r²SCAN+rVV10 relaxation, 11 runs (spin-polarised): from 19 s (12 atoms, 60 k-points, 2 steps) to 2.0 min (24 atoms, 160 k-points, 4 steps) on 16 vCPUs (Intel Xeon), summing to 12 min.", "r²SCAN+rVV10 single point with band energies, 2 runs (12 atoms, 320 k-points, spin-polarised): 31 s (bands at 21 k-points) and 74 s (bands at 334 k-points) on 16 vCPUs (Intel Xeon).", "Together these used 6.3 vCPU-hours."]}}